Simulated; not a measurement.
{"formula": "Ca(BH4)2", "space_group": "P4_2/m", "property": "elastic stiffness", "method": {"name": "r²SCAN, from the stresses under strains of about 1% with the atoms relaxed, at 0 K", "program": "dft", "known_error": "In our tests of r²SCAN on semiconductors and insulators without moments, the bulk modulus was typically 6% from the measured one (167 crystals), and the shear modulus 4%, mostly too high (57)."}, "notes": ["The constants are the independent ones, in Voigt's notation, with x along a and y in the plane of a and b.", "The first three moduli are a polycrystal's, as Hill's means of Reuss's and Voigt's bounds, and they give the sound speeds and the Debye temperature. The hydrostatic bulk modulus is a single crystal's, in the limit of zero pressure. The minimum conductivity is Cahill's estimate of what vibrations alone would carry in the same solid fully disordered, at high temperature, and isn't the crystal's.", "An elastically stable crystal can still have unstable vibrations.", "The remaining notes are on the crystal's structure and ground state.", "The gap in r²SCAN is typically 20 to 30% too narrow, by our tests."], "caution": "The crystal's structure or ground state is in some doubt; see the notes after the results.", "structure": {"cell": {"a": 6.685, "c": 4.373}, "sites": [["Ca", "2c", 0, 0.5, 0], ["B", "4j", 0.2792, 0.1844, 0], ["H", "4j", 0.0981, 0.1734, 0], ["H", "4j", 0.3336, 0.0111, 0], ["H", "8k", 0.2733, 0.6599, 0.2742]], "relaxed_in": "r²SCAN", "starting_structure": "a calculated one from the Materials Project"}, "values": {"bulk_modulus_GPa": 20.1, "shear_modulus_GPa": 11.4, "young_modulus_GPa": 28.7, "poisson_ratio": 0.26, "elastically_stable": true, "elastic_constants_GPa": {"C11": 28.7, "C12": 12.2, "C13": 12.0, "C33": 59.4, "C44": 11.5, "C66": 12.1, "C16": 4.2}, "density_g_per_cm3": 1.19, "hydrostatic_bulk_modulus_GPa": 19.1, "bulk_modulus_bounds_GPa": [19.1, 21.0], "shear_modulus_bounds_GPa": [10.3, 12.4], "universal_anisotropy_index": 1.1, "bulk_over_shear_modulus": 1.76, "young_moduli_along_x_y_z_GPa": [19.7, 19.7, 52.4], "linear_compressibilities_along_x_y_z_per_TPa": [22.1, 22.1, 7.89], "longitudinal_sound_speed_km_per_s": 5.45, "transverse_sound_speed_km_per_s": 3.1, "mean_sound_speed_km_per_s": 3.44, "debye_temperature_K": 495, "minimum_lattice_thermal_conductivity_W_per_m_K": 1.5}, "measured": ["Measured on Ca(BH4)2 (phase not stated): density 1.069 g/cm³."], "ground_state": {"method": "r²SCAN", "program": "dft", "energy_above_hull_meV_per_atom": 9, "magnetic_order": "none"}, "notes_on_the_results": {"notes": ["The remaining notes are on the crystal's structure and ground state.", "The crystal's relaxation began in space group P-4 with 22 atoms in the primitive cell, and ended within 0.03 Å of the higher symmetry of space group P4_2/m.", "The crystal lies 9 meV per atom above another structure of this formula, one from the Materials Project in space group Fddd."]}, "run_times": {"this_property": ["r²SCAN relaxation in a fixed cell for the elastic constants, 5 runs (22 atoms, 90 k-points): from 4 s (1 step) to 14 s (5 steps) on 16 vCPUs (AMD EPYC), summing to 47 s."]}}